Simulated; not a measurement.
{"title": "A matched pair for the selective deposition of Mo: MoCl₅, with SiMe₃(NMe₂) as the inhibitor, on TiN(100) and on Al₂O₃", "precursor": "MoCl₅ [molybdenum pentachloride]", "inhibitor": "SiMe₃(NMe₂) [(dimethylamino)trimethylsilane]", "co-reactant": "H₂ [hydrogen]", "series": ["Selective deposition: each precursor, after SiMe₃(NMe₂) [(dimethylamino)trimethylsilane], on two surfaces. The first is bare TiN(100), and the second is amorphous Al₂O₃ with 7.2 OH per nm²", "Selective deposition: MoCl₅ [molybdenum pentachloride], after each inhibitor, on two surfaces. The first is bare TiN(100), and the second is amorphous Al₂O₃ with 7.2 OH per nm²"], "method": "Plane-wave PAW DFT, on periodic slabs. Learned potentials quenched any glass and proposed the poses and paths, and r²SCAN+rVV10 refined the lowest, so it gives the structures, bond lengths and charges. The other functionals' energies are single points on those structures, with hybrids only where the slab has a gap. A lower pose or path may exist, and only a few sorts of first reaction were searched. On a layer those were up to three sorts at what is left of the surface, and one attack on the inhibitor.", "known_errors": "Such calculations failed our test of whether they predict a measured selectivity. A kinetic rule, which we fixed beforehand, turned their energies into a call of growth on one surface, on the other, or with no selectivity. It was right for 22 of 50 published cases (44%), where always saying “no selectivity” is right for 25. Of the 25 selective cases it got 6 and had 3 backwards, and it called 9 of the other 25 selective. Where all the functionals agreed it was right for 19 of 38. On 24 further cases it got 11, as does that same guess. This tests the slabs, the energies and that rule together, and says nothing of any one energy's accuracy. The simpler comparisons of rates that are given here weren't tested themselves, and neither they nor the methods' agreement should be read as a forecast of whether or where a film grows. Each surface is one small, ideal patch, which is taken to stay as it is. A rate is that of the most reactive site that was found, however scarce, so a face with few such sites can seem as reactive as one with many. Steps, grain boundaries, dirt, later reactions, the precursor's decomposition in the gas and the growth of nuclei are left out, so a ratio of first steps' rates isn't a film's selectivity. This method's transition states missed our check against measurements: r²SCAN+rVV10 put 18 of 19, mostly of small molecules on silicon and metals, lower against the gas than experiments do, and was off by 0.38 eV on average (76% of their mean size, or 3.7 decades in a rate at 250 °C), and rev-vdW-DF2 by 0.30 eV (59%). A second check judged r²SCAN+rVV10's mean errors by pass marks that we fixed beforehand. Its measurements are mostly of small molecules, and its desorptions mostly of weakly bound ones, near 200 K. The 55 free-energy barriers to desorption from metals were 22% off, mostly too high, which passes, but is no better than guessing one value for all (rev-vdW-DF2 was 30% off, mostly too low, and misses). Without Au and Ag r²SCAN+rVV10's error is 32%, which would miss. The 31 on bare oxides and graphite were 18% off, which passes (rev-vdW-DF2 was 29% off, and misses). The 20 prefactors of desorption were 1.5 decades off, mostly too high, which only just passes, but is no better than guessing one value for all. The 16 free-energy barriers to a first reaction on metals were 26% off, mostly too low, which misses (rev-vdW-DF2 was 26% off, mostly too low, and misses). The 14 free-energy barriers to a layer's decomposition on metals were 51% off, mostly too high, which misses, and is no better than guessing one value for all (rev-vdW-DF2 was 50% off, and misses). The worst was four times too high, in a perfect layer that left its fragments no free site, and 3 more layers gave no value. The 10 chances that a precursor reacts at a collision were 4.2 decades off, too high in 8, which misses, and is no better than guessing one value for all (rev-vdW-DF2 was 4.0 decades off, too high in 8, and misses). About half of those references are our estimates from the dose that saturates a face, whereas the calculation is for its best site. The 12 chances that H₂ or CH₄ reacts at a collision with a metal were 1.6 decades off, too high in 12, which passes (rev-vdW-DF2 was 1.0 decades off, too high in 10, and passes). The 43 full layers' densities were 27% off, which misses. On metals the outcome was right for 42 of 43 molecules that react on heating, and 18 of 27 that leave whole, which misses. Another 5 of its slowest cases hadn't ended. No rate was checked for a precursor of Mo, Ru or Hf, on a native oxide, or for any precursor on a layer. The Al₂O₃ slab isn't in its lowest form. The values here count from the slab as it was prepared, unless they say otherwise.", "definitions": "Energies are electronic ones, in eV, with no zero-point term. A binding energy, a top and a reaction energy count from the surface and the molecule apart, and are negative where they lie lower. A reaction's top is its highest saddle, or what stands in for one, and its products may lie higher still. Its barrier is that top above the whole molecule's bound state, as it's given. No barrier was searched between that state and the gas or a path's start, so the desorption barrier is taken as the binding's size. A reaction's values are those of the site where its path was followed, and its product may lie lower at another. A table of the fastest reaction's rates takes each method's own fastest at each temperature. But on a layer each reaction's way in from the gas was followed too, and gives the top where it's the harder step. A layer's loss counts from the intact layer, with any co-reactant apart. It's that of one of the better-held molecules, so a weaker one may go sooner, and the last ones later. A method that has no value for it is given r²SCAN+rVV10's in the fates. Those and the uptakes are a freshly dosed layer's, before any co-reactant. A star marks what is bound to the surface, and ·H a molecule or ligand that has taken up a hydrogen.", "rates": {"about": "Rates are by transition-state theory, from each named method's energies on r²SCAN+rVV10's structures, with a value for each temperature. The spread is the range of the methods' logarithms. rev-vdW-DF2 and optB88-vdW are close kin, so their agreement shows little. Gases are ideal, with their translation, rigid rotation, symmetry number and spin. Calculated vibrations are r²SCAN+rVV10's harmonic ones, of the whole molecule and of the surface's light atoms that it engages. A small imaginary one counts as real, and any under 50 cm⁻¹ is raised to that. Vibrations from the clean face are r²SCAN+rVV10's harmonic ones for the same sort of state without the inhibitor, so they leave out any entropy that crowding takes. Estimated vibrations come from a rule of ours, which turns a gas's rigid motions into soft vibrations and is fitted to calculated ones, so their prefactors are only typical ones. On 919 calculated states, most of them outside that fit, it misses the free energy's thermal part by 12% on average (about 13-fold in a rate at 280 °C), and by far more with bulky ligands, so it's shifted to match a like calculated state where there is one. Every site is taken to cover 0.2 nm², to match the calculated one, to ignore its neighbours and to trap each molecule that strikes it while it's empty. Desorption follows from that by detailed balance. “At once” marks a constant over kT/h, about 10¹³ s⁻¹, where this theory fails and no spread is given. A reaction's rate is how fast an unreacted site is converted for good, if that were its only reaction. A product can fall back until its by-product leaves, or until a further step uses it up, which is assumed to take a second. Only the time that a site spends unreacted is counted, so a rate can exceed that step's. A layer's group that leaves as a molecule counts as lost only once it's in the gas. An H atom that splits off an arriving molecule on a metal is assumed not to return. The rate includes the wait for a molecule, so it can't exceed the collisions, and methods that all reach that limit may still differ on the barrier. Tunnelling, other conformers and a weakly bound molecule's free gliding are left out, so the spread isn't the whole error. These are single steps on an ideal face, and not rates of growth.", "celsius": [250, 400, 550], "pressures_Pa": {"precursor": 10, "inhibitor": 100, "co-reactant": 100}}, "surfaces": {"TiN(100)": {"is": "bare TiN(100)", "work_function_eV": {"r²SCAN+rVV10": 2.79}}, "Al₂O₃": {"is": "amorphous Al₂O₃ with 7.2 OH per nm²", "note": "This is one patch of 1.1 nm² of one glass, whose sites differ from each other and from other patches'.", "its_form_here": "These are the values of another form of the surface, 0.15 eV below the prepared one in r²SCAN+rVV10, to which it relaxed once a molecule was taken off.", "slab's_band_edges_from_the_vacuum_eV": {"r²SCAN+rVV10": {"highest_filled": -6.02, "lowest_empty": -1.62}, "HSE06-D3(BJ)": {"highest_filled": -6.81, "lowest_empty": -1.44}}}}, "precursor_on_the_clean_surfaces": {"TiN(100)": {"cell": "1.16 nm², 104 atoms before the gas, 3×3 k-points and 510 eV", "whole_molecule": {"held_by": "4 bonds between its Cl and the face's Ti and 1 bond between its Mo and the face's N", "shortest_distances_Å": {"its Cl to the face's Ti": 2.42, "its Mo to the face's N": 2.23}, "its_most_stretched_bond": "Mo–Cl, by 10%", "bader_charge_of_the_bound_molecule_e": -1.43, "binding_energy_eV": {"r²SCAN+rVV10": -6.57, "rev-vdW-DF2": -5.69, "optB88-vdW": -5.89, "spread": "0.88 eV (13%)"}, "vibrations": "calculated", "desorption": {"log10_prefactor_per_second_at_400_C": 18.9, "log10_rate_constant_per_second": {"r²SCAN+rVV10": [-43.1, -29.3, -20.5], "rev-vdW-DF2": [-34.6, -22.7, -15.1], "optB88-vdW": [-36.6, -24.2, -16.4], "spread": [8.5, 6.6, 5.4]}}}, "fastest_reaction_by_r²SCAN+rVV10_at_400_C": {"equation": "MoCl₅ → MoCl₄* + Cl*", "doubts": ["Some of these results are doubtful; see the notes after them."], "sort": "scission of its Mo–Cl bond", "lengths_at_its_top_Å": {"Mo–Cl, parting": 3.46}, "bader_charge_of_the_gas's_atoms_at_its_end_e": -1.78, "top_eV": {"r²SCAN+rVV10": -5.63, "rev-vdW-DF2": -4.83, "optB88-vdW": -5.07, "spread": "0.80 eV (14%)"}, "reaction_energy_eV": {"r²SCAN+rVV10": -6.79, "rev-vdW-DF2": -5.97, "optB88-vdW": -6.19, "spread": "0.82 eV (12%)"}, "vibrations": "calculated", "log10_prefactor_per_second_at_400_C": 12.8, "notes_on_the_results": {"doubts": ["By r²SCAN+rVV10 at 400 °C its product mostly falls back, so its rate rests on the assumed further step, and would be higher if that is quicker."]}}}}, "inhibitor_on_the_clean_surfaces": {"TiN(100)": {"cell": "1.16 nm², 104 atoms before the gas, 3×3 k-points and 510 eV", "whole_molecule": {"held_by": "1 bond between its N and the face's Ti", "shortest_distances_Å": {"its N to the face's Ti": 2.53}, "its_most_stretched_bond": "Si–N, by 3%", "bader_charge_of_the_bound_molecule_e": -0.07, "binding_energy_eV": {"r²SCAN+rVV10": -1.21, "rev-vdW-DF2": -0.98, "optB88-vdW": -1.16, "spread": "0.23 eV (19%)"}, "vibrations": "calculated", "desorption": {"log10_prefactor_per_second_at_400_C": 19.1, "log10_rate_constant_per_second": {"r²SCAN+rVV10": [8.7, 11.0, 12.5], "rev-vdW-DF2": [10.9, 12.7, "at once"], "optB88-vdW": [9.2, 11.4, 12.8], "spread": [2.2, 1.7, null]}}}, "fastest_reaction_by_r²SCAN+rVV10_at_400_C": {"equation": "SiMe₃(NMe₂) → C₅H₁₄NSi* + H*, by C–H scission, on the face's metal atoms", "doubts": ["Some of these results are doubtful; see the notes after them."], "sort": "scission of one of its C–H bonds on the face's metal atoms", "lengths_at_its_top_Å": {"C–H, parting": 1.67}, "bader_charge_of_the_gas's_atoms_at_its_end_e": -1.1, "barrier_eV": {"r²SCAN+rVV10": 1.55, "rev-vdW-DF2": 1.55, "optB88-vdW": 1.56, "spread": "0.01 eV (1%)"}, "top_eV": {"r²SCAN+rVV10": 0.33, "rev-vdW-DF2": 0.57, "optB88-vdW": 0.41, "spread": "0.24 eV (73%)"}, "vibrations": "calculated", "log10_prefactor_per_second_at_400_C": 12.4, "notes_on_the_results": {"doubts": ["By r²SCAN+rVV10 at 400 °C its H could return within a second, so its rate holds only if that H is carried off."]}}, "log10_rate_of_the_fastest_reaction_per_site_per_second": {"r²SCAN+rVV10": [-4.5, -3.9, -3.4], "rev-vdW-DF2": [-6.7, -5.6, -4.9], "optB88-vdW": [-5.1, -4.4, -3.9], "spread": [2.2, 1.7, 1.5]}, "other_reactions": [{"equation": "SiMe₃(NMe₂) → C₅H₁₄NSi* + H*, by C–H scission, with the H going to the face's N", "r²SCAN+rVV10": {"top_eV": -0.11}, "notes_on_the_results": {"doubts": ["At 400 °C its product mostly falls back."]}}, {"equation": "SiMe₃(NMe₂) → SiMe₃* + NMe₂*", "r²SCAN+rVV10": {"top_eV": 0.04}, "notes_on_the_results": {"doubts": ["At 400 °C its product mostly falls back."]}}]}, "Al₂O₃": {"cell": "1.11 nm², 111 atoms before the gas, 1×1 k-points and 540 eV", "whole_molecule": {"held_by": "1 bond between its N and the face's Al", "shortest_distances_Å": {"its N to the face's Al": 2.11}, "its_most_stretched_bond": "Si–N, by 6%", "bader_charge_of_the_bound_molecule_e": 0.01, "binding_energy_eV": {"r²SCAN+rVV10": -1.18, "rev-vdW-DF2": -1.04, "optB88-vdW": -1.27, "HSE06-D3(BJ)": -1.15, "ωB97M-V": -1.3, "spread": "0.26 eV (22%)"}, "vibrations": "calculated", "desorption": {"log10_prefactor_per_second_at_400_C": 19.9, "log10_rate_constant_per_second": {"r²SCAN+rVV10": [10.2, 12.4, "at once"], "rev-vdW-DF2": [11.6, "at once", "at once"], "optB88-vdW": [9.4, 11.7, 13.2], "HSE06-D3(BJ)": [10.5, 12.6, "at once"], "ωB97M-V": [9.1, 11.5, 13.0], "spread": [2.5, null, null]}}}, "fastest_reaction_by_r²SCAN+rVV10_at_400_C": {"equation": "O–H* + SiMe₃(NMe₂) → O–SiMe₃* + HNMe₂", "doubts": ["Some of these results are doubtful; see the notes after them."], "sort": "exchange of its NMe₂ with the face's O–H", "lengths_at_its_top_Å": {"O–H, parting": 1.99, "H–N, forming": 1.04, "Si–O, forming": 2.71}, "barrier_eV": {"r²SCAN+rVV10": 0.79, "rev-vdW-DF2": 0.74, "optB88-vdW": 0.76, "HSE06-D3(BJ)": 0.78, "ωB97M-V": 0.87, "spread": "0.13 eV (16%)"}, "top_eV": {"r²SCAN+rVV10": -0.39, "rev-vdW-DF2": -0.3, "optB88-vdW": -0.51, "HSE06-D3(BJ)": -0.37, "ωB97M-V": -0.43, "spread": "0.21 eV (54%)"}, "reaction_energy_with_the_by_product_in_the_gas_eV": {"r²SCAN+rVV10": -1.04, "rev-vdW-DF2": -0.95, "optB88-vdW": -1.1, "HSE06-D3(BJ)": -1.12, "ωB97M-V": -1.07, "spread": "0.17 eV (16%)"}, "desorption_barrier_of_the_by_product_eV": {"r²SCAN+rVV10": 0.86, "rev-vdW-DF2": 0.82, "optB88-vdW": 0.94, "HSE06-D3(BJ)": 0.86, "ωB97M-V": 0.81, "spread": "0.13 eV (15%)"}, "vibrations": "calculated", "log10_prefactor_per_second_at_400_C": 13.1, "notes_on_the_results": {"doubts": ["Its saddle is very loose, or another motion's."]}}, "log10_rate_of_the_fastest_reaction_per_site_per_second": {"r²SCAN+rVV10": [0.5, 0.0, -0.3], "rev-vdW-DF2": [-0.4, -0.7, -0.9], "optB88-vdW": [1.6, 0.9, 0.4], "HSE06-D3(BJ)": [0.3, -0.2, -0.5], "ωB97M-V": [0.9, 0.3, -0.1], "spread": [2.0, 1.6, 1.3]}, "other_reactions": [{"equation": "SiMe₃(NMe₂) → SiMe₃* + NMe₂*", "r²SCAN+rVV10": {"top_eV": 0.2}, "notes_on_the_results": {"doubts": ["At 400 °C its product mostly falls back."]}}]}}, "inhibitor_layers": {"TiN(100)": {"form": "a layer of SiC₅H₁₄N from SiMe₃(NMe₂), held by C–Ti and N–Ti bonds (SiMe₃(NMe₂) → SiC₅H₁₄N* + ½ H₂)", "doubts": ["Some of these results are doubtful; see the notes after them."], "molecules_in_the_cell": 4, "molecules_per_nm2": 2.2, "height_Å": 5.5, "bonds_to_the_face": {"C–Ti": {"for_each_molecule": 1.0, "mean_Å": 2.22}, "N–Ti": {"for_each_molecule": 1.0, "mean_Å": 2.41}}, "share_of_the_face_hidden_from_above": 0.92, "widest_opening_from_above_Å": 1.5, "widest_opening_with_one_missing_Å": 5.3, "energy_of_adding_the_first_eV": {"r²SCAN+rVV10": -0.99, "rev-vdW-DF2": -0.67, "optB88-vdW": -0.88, "spread": "0.32 eV (32%)"}, "notes_on_the_results": {"doubts": ["By r²SCAN+rVV10 this form wouldn't be taken up in 100 s at 100 Pa and then stay for a second, between 100 and 300 °C, so the layer may not form.", "The program warned of the cell with 1 molecule (density in vacuum).", "The program warned of the cell with 2 molecules (density in vacuum).", "The program warned of the cell with 3 molecules (density in vacuum).", "The program warned of the cell with 4 molecules (density in vacuum).", "The program warned of the cell with 5 molecules (density in vacuum).", "The program warned of the layer with a hole (density in vacuum)."]}}, "Al₂O₃": {"form": "a layer of SiC₃H₉ from SiMe₃(NMe₂), held by Si–O bonds, in place of some of the face's H (SiMe₃(NMe₂) + H* → SiC₃H₉* + C₂H₇N)", "molecules_in_the_cell": 3, "molecules_per_nm2": 2.7, "height_Å": 3.8, "bonds_to_the_face": {"Si–O": {"for_each_molecule": 1.0, "mean_Å": 1.63}}, "share_of_the_face_hidden_from_above": 0.8, "widest_opening_from_above_Å": 3.7, "widest_opening_with_one_missing_Å": 4.5, "face's_protons_left_in_the_cell": {"O–H": 5}, "energy_of_adding_the_first_eV": {"r²SCAN+rVV10": -1.11, "rev-vdW-DF2": -0.98, "optB88-vdW": -1.13, "HSE06-D3(BJ)": -1.21, "ωB97M-V": -1.12, "spread": "0.23 eV (21%)"}, "loss_by_heat": {"equation": "C₃H₉OSi* + H* → C₃H₁₀OSi", "top_eV": {"r²SCAN+rVV10": 0.56, "rev-vdW-DF2": 0.49, "optB88-vdW": 0.5, "HSE06-D3(BJ)": 0.61, "ωB97M-V": 0.6, "spread": "0.12 eV (21%)"}, "reaction_energy_with_the_by_product_in_the_gas_eV": {"r²SCAN+rVV10": 1.61, "rev-vdW-DF2": 1.56, "optB88-vdW": 1.82, "HSE06-D3(BJ)": 1.65, "ωB97M-V": 1.65, "spread": "0.26 eV (16%)"}, "vibrations": "calculated", "log10_rate_per_molecule_per_second": {"r²SCAN+rVV10": [4.3, 7.5, 9.4], "rev-vdW-DF2": [4.7, 7.9, 9.7], "optB88-vdW": [2.3, 6.0, 8.3], "HSE06-D3(BJ)": [3.9, 7.2, 9.1], "ωB97M-V": [3.8, 7.2, 9.2], "spread": [2.4, 1.9, 1.4]}}, "loss_by_H₂": {"equation": "C₃H₉OSi* + H₂ → C₃H₁₀OSi + H*", "top_eV": {"r²SCAN+rVV10": 1.91, "rev-vdW-DF2": 1.88, "optB88-vdW": 1.98, "HSE06-D3(BJ)": 1.87, "ωB97M-V": 2.05, "spread": "0.18 eV (9%)"}, "reaction_energy_with_the_by_product_in_the_gas_eV": {"r²SCAN+rVV10": 2.01, "rev-vdW-DF2": 1.84, "optB88-vdW": 2.13, "HSE06-D3(BJ)": 1.99, "ωB97M-V": 2.03, "spread": "0.29 eV (14%)"}, "vibrations": "calculated", "log10_rate_per_molecule_per_second": {"r²SCAN+rVV10": [-15.1, -11.0, -8.3], "rev-vdW-DF2": [-14.9, -10.7, -8.1], "optB88-vdW": [-15.8, -11.5, -8.7], "HSE06-D3(BJ)": [-14.8, -10.7, -8.1], "ωB97M-V": [-16.5, -12.0, -9.2], "spread": [1.7, 1.3, 1.1]}}}}, "precursor_on_a_full_layer": {"TiN(100)": "It wasn't calculated, since this layer isn't shown to stay at any of these temperatures, by any of the methods.", "Al₂O₃": {"note": "These take the layer as given, though r²SCAN+rVV10 doesn't show it to stay at 250 or 400 or 550 °C.", "cell": "1.11 nm², with 147 atoms in the slab and its layer, 1×1 k-points and a cutoff of 540 eV", "not_searched": ["The products of scission of its Mo–Cl bond didn't keep their bonds as DFT relaxed them."], "whole_molecule": {"held_by": "hydrogen bonding of its Cl to the face's H", "shortest_distances_Å": {"its Cl to the face's H": 2.34}, "height_of_its_Mo_above_the_undisturbed_layer's_highest_heavy_atom_Å": 0.6, "bader_charge_of_the_bound_molecule_e": -0.03, "binding_energy_eV": {"r²SCAN+rVV10": -0.68, "rev-vdW-DF2": -0.58, "optB88-vdW": -0.88, "HSE06-D3(BJ)": -0.83, "spread": "0.30 eV (44%)"}, "vibrations": "estimated", "desorption": {"log10_prefactor_per_second_at_400_C": 16.5, "log10_rate_constant_per_second": {"r²SCAN+rVV10": [11.4, 12.6, "at once"], "rev-vdW-DF2": [12.3, "at once", "at once"], "optB88-vdW": [9.4, 11.0, 12.0], "HSE06-D3(BJ)": [9.9, 11.4, 12.3], "spread": [2.9, null, null]}}}, "fastest_reaction_by_r²SCAN+rVV10_at_400_C": {"equation": "O–H* + MoCl₅ → O–MoCl₄* + HCl", "doubts": ["Some of these results are doubtful; see the notes after them."], "sort": "exchange of its Cl with the face's O–H", "lengths_at_its_top_Å": {"O–H, parting": 1.37, "H–Cl, forming": 1.43, "Mo–O, forming": 1.82}, "barrier_eV": {"r²SCAN+rVV10": 1.19, "rev-vdW-DF2": 1.26, "optB88-vdW": 1.26, "HSE06-D3(BJ)": 1.21, "spread": "0.07 eV (6%)"}, "top_eV": {"r²SCAN+rVV10": 0.52, "rev-vdW-DF2": 0.68, "optB88-vdW": 0.37, "HSE06-D3(BJ)": 0.38, "spread": "0.31 eV (60%)"}, "reaction_energy_with_the_by_product_in_the_gas_eV": {"r²SCAN+rVV10": -0.26, "rev-vdW-DF2": -0.08, "optB88-vdW": -0.35, "HSE06-D3(BJ)": -0.57, "spread": "0.49 eV (188%)"}, "desorption_barrier_of_the_by_product_eV": "The products lie under 0.1 eV higher apart than where the path ended, which may be a strained state.", "vibrations": "calculated and from the clean face and estimated", "log10_prefactor_per_second_at_400_C": 11.7, "notes_on_the_results": {"doubts": ["Other bonds changed too, or an inhibitor was pushed up, and the energies include that."]}}, "log10_rate_of_the_fastest_reaction_per_site_per_second": {"r²SCAN+rVV10": [-5.7, -4.7, -4.0], "rev-vdW-DF2": [-7.3, -5.9, -5.0], "optB88-vdW": [-4.3, -3.6, -3.1], "HSE06-D3(BJ)": [-4.3, -3.6, -3.1], "spread": [3.0, 2.3, 1.9]}, "other_reactions": [{"equation": "O–[C₃H₉Si]* + MoCl₅ → O–MoCl₄* + [C₃H₉Si]Cl, where the inhibitor's group is in square brackets", "doubts": ["Some of these results are doubtful; see the notes after them."], "r²SCAN+rVV10": {"top_eV": 0.75, "reaction_energy_with_the_by_product_in_the_gas_eV": -0.68}, "notes_on_the_results": {"doubts": ["Other bonds changed too, or an inhibitor was pushed up, and the energies include that."]}}]}}, "precursor_on_a_layer_with_one_molecule_missing": {"TiN(100)": "It wasn't calculated, since this layer isn't shown to stay at any of these temperatures, by any of the methods."}, "comparison": {"about": "These are calculated steps on ideal slabs, and no forecast of whether or where a film grows, even where the methods agree. A rule that we built on such steps called 22 of 50 published cases of selective deposition rightly (44%), where always saying “no selectivity” gets 25. What follows comes from the same states as the rates above. The precursor's uptake is how often an empty site gains it for at least a second. Where the bound molecule stays that long, every collision is assumed to count, less any that a calculated saddle before that state turns back. Otherwise it's the collisions times the chance of its likeliest reaction that leaves its central atom there. It has a range where a product can fall back or carry that atom off, or where the whole molecule, if it ignored its neighbours, would fill most sites but leaves within a second, as the further step that uses that state up takes a second or no time. Where r²SCAN+rVV10 has a by-product leave within that second, its calculated exit is the further step, and gives no range. By our own criterion the inhibitor stays where a lone molecule takes the layer's form within 100 s at 100 Pa, and then can't return to the gas within a second. A form that loses an H to a metal, or an acidic one to a bare metallic nitride's N or a metal's adsorbed O (whose hop to the metal is assumed), stays instead unless it's over 0.2 eV uphill in free energy, with that H adsorbed or gone as H₂ at 0.1 Pa, and always where we lack the H's energy. The layer is then taken to be complete, unless heat removes one of its molecules, or takes one over the top of a scission on a metal (other than a β hydrogen's), within a second, which may only thin it, and the precursor then has no rate. Nor has it where a form that wouldn't last crosses such a top, or loses one of two fragments other than H, sooner than it returns to the gas. Otherwise, where no form stays the surface is taken to be clean, though a few molecules may still break there, and where only another form does, whose layer wasn't calculated, the precursor has no rate. A layer is full by our own cut-off on what a further molecule gains, and a missing molecule's site is as it was before the inhibitor came. Further bonds, cross-links and reactions of a molecule's leftover ligands are left out, and only a few sorts of loss were searched. A form that has given off a by-product is assumed not to return, though on a hydroxylated oxide it might, by taking a neighbouring OH's proton.", "the_inhibitor's_fate": {"TiN(100)": {"r²SCAN+rVV10": ["reacts too slowly to stay", "reacts too slowly to stay", "reacts too slowly to stay"], "rev-vdW-DF2": ["reacts too slowly to stay", "doesn't stay", "doesn't stay"], "optB88-vdW": ["reacts too slowly to stay", "reacts too slowly to stay", "doesn't stay"]}, "Al₂O₃": {"r²SCAN+rVV10": ["thins or decomposes", "thins or decomposes", "thins or decomposes"], "rev-vdW-DF2": ["thins or decomposes", "thins or decomposes", "thins or decomposes"], "optB88-vdW": ["thins or decomposes", "thins or decomposes", "thins or decomposes"], "HSE06-D3(BJ)": ["thins or decomposes", "thins or decomposes", "thins or decomposes"], "ωB97M-V": ["thins or decomposes", "thins or decomposes", "thins or decomposes"]}}, "log10_of_the_precursor's_uptake_on_TiN(100)_over_that_on_Al₂O₃": {"without the inhibitor": {"r²SCAN+rVV10": [0.0, 0.0, 0.0], "rev-vdW-DF2": [0.0, 0.0, 0.0], "optB88-vdW": [0.0, 0.0, 0.0], "spread": [0.0, 0.0, 0.0]}}, "at_400_C": {"the inhibitor": "By r²SCAN+rVV10, on TiN(100) the inhibitor reacts too slowly to stay, and on Al₂O₃ it thins or decomposes. On TiN(100) the inhibitor would react in about 10^3.9 s, so a longer dose or a slightly lower barrier would leave some of it. On Al₂O₃ heat removes a better-held molecule of the layer in about 10^-8 s (C₃H₉OSi* + H* → C₃H₁₀OSi, +1.6 eV). What that leaves can differ from the calculated gap.", "without the inhibitor": "By r²SCAN+rVV10, on TiN(100) the precursor binds by 6.6 eV and stays, and is assumed to be taken up at every collision, which is an upper limit, as any barrier on its way in is left out. On Al₂O₃ the precursor is taken up by reacting (O–H* + MoCl₅ → O–MoCl₄* + HCl), at about 10^4 s⁻¹. On Al₂O₃ part of that reaction's way has no calculated top, so the rate may be too high. Its calculated uptake is within tenfold on the two by all 3 methods. It's over 1 s⁻¹ on both by all 3 methods."}}, "run_times": {"about": "Measured hours of all the calculations that this pair draws on, most of which other records share. A card is a GPU.", "programs": ["dft", "dft", "PET-MAD-S 1.6.0", "simple-dftd3 1.7"], "r²SCAN+rVV10": {"core_hours": 799.39}, "rev-vdW-DF2": {"core_hours": 61.36}, "optB88-vdW": {"core_hours": 66.59}, "HSE06-D3(BJ)": {"core_hours": 7.58, "card_hours": 0.27}, "ωB97M-V": {"core_hours": 13.58, "card_hours": 0.19}, "searches, and other runs": {"core_hours": 492.39, "card_hours": 0.24}}}